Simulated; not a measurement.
{"material": "CuAu(101) on Al₂O₃(100) (β-gallia structure)", "family": "metal films on oxides and halides", "design": {"metal": "CuAu(101)", "substrate": "theta-Al2O3(100)"}, "interface": "CuAu(101) on Al₂O₃(100) (β-gallia structure)", "metal_structure": "L1₀", "model": "A clean film on a clean face, at 0 K. It is strained to a common cell with at least six of its atoms to a layer, and never to a smaller one or a multiple of that, even where the two lattices match, so it usually meets the face at many different sites. The work of adhesion is the work to part them, or twice the metal's surface energy if that is less. The contact angle follows from it by the Young–Dupré equation.", "method": "r²SCAN+rVV10 with PAW at 450 eV, in the DFT code. The learned potential PET-MAD searched for the face's reconstruction and the film's placing, and DFT relaxed the lowest that it found, with the ceramic's lower half held and the film's outer layers rigid. There is no dipole correction. Each material's crystal and surface energy, and an insulator's band edges, were calculated once beforehand, and aren't among this design's timed runs.", "check_against_measurements": {"summary": "The work of adhesion was compared with published wetting, mostly read at second hand (Harding 1970, Ogino 1973, Li 1992, Gladkikh 2015, and others). Nearly all is of liquid drops, whose works were divided by 0.78, the median ratio of the liquids' measured tensions to the calculated surface energies. On 46 pairs, changes were 0.73 J/m² off, against 0.84 for predicting none, but changes of substrate alone were no better than predicting none, and Fe, Co and Ni on silica came out about 1 J/m² too low. So the least change is supported only for a change of metal. A single contact angle, fitted to all pairs, does better, at 0.60. Pairs that reacted in the laboratory were left out, though some are allowed here, such as Ti on MgO. The angle was not scored, and the height and the barrier are unchecked. Three pairs that were found later, on Y₂O₃ and BaTiO₃, were missed by 0.4 to 0.6 J/m², and leave those figures nearly as they are. Only 16 of the listed crystals were compared, so the rest are unchecked, as are films of Sb, Bi and compounds.", "properties": {"work of adhesion": {"bar": "missed, with an error in a change of 0.73 J/m² where at most 0.45 was allowed, and 73% of signs right where 80% were needed", "least_change_taken_as_resolved": "0.8 J/m²"}}, "failed": {"a work of adhesion's change between two substrates": "an error in a change of 0.68 J/m², against a bar of 0.45 and 0.60 for predicting no change"}}, "known_limit": "The work to part is the strained film's, while the metal's surface energy is the unstrained one. The contact angle, the cap on the work of adhesion and any interface energy therefore mix the two, and may be biased where the strain changes the film's area by over 5%, as it does in this cell. The size of that bias wasn't calculated.", "warnings": ["The film is perfectly ordered, and none of its elements is let gather at a face. Its contact angle is only formal."], "work_of_adhesion_J_per_m2": 0.6, "work_to_part_J_per_m2": 0.6, "work_to_part_before_sides_relax_J_per_m2": 0.72, "work_to_part_by_PET_MAD_J_per_m2": 0.16, "given_back_as_sides_relax_J_per_m2": {"film": 0.06, "ceramic": 0.06}, "contact_angle_degrees": 125, "metal_surface_energy_J_per_m2": 1.41, "ceramic_surface_energy_mean_of_both_faces_J_per_m2": 1.01, "first_layer_above_highest_ceramic_atom_angstrom": 2.58, "first_layer_to_nearest_ceramic_atom": {"Au–O": {"least_angstrom": 3.15, "mean_angstrom": 3.25, "film_atoms": 4, "film_atoms_near_the_least": 4, "near_means_within_angstrom": 0.35}, "Au–Al": {"least_angstrom": 3.0, "mean_angstrom": 3.38, "film_atoms": 4, "film_atoms_near_the_least": 2, "near_means_within_angstrom": 0.35}, "Cu–O": {"least_angstrom": 2.3, "mean_angstrom": 2.69, "film_atoms": 4, "film_atoms_near_the_least": 2, "near_means_within_angstrom": 0.35}, "Cu–Al": {"least_angstrom": 3.23, "mean_angstrom": 3.25, "film_atoms": 4, "film_atoms_near_the_least": 4, "near_means_within_angstrom": 0.35}}, "in_the_top_angstrom_of_a_cell_of_the_bare_face": "2 O and 2 Al", "area_angstrom2": 48.9, "film_principal_strains": [-0.0139, -0.0395], "angle_as_laid_between_film_shortest_in_plane_bond_and_face_shortest_repeat_degrees": 32.8, "k_mesh": [5, 3, 1], "electron_barrier_with_HSE06_edges_eV": 2.99, "ceramic_HSE06_gap_on_its_mesh_eV": 6.62, "barrier_range_over_the_middle_atoms_eV": 0.25, "barrier_definition": "The bulk's HSE06 conduction edge, lined up on the electrostatic potential at the slab's middle atoms, less the slab's r²SCAN+rVV10 Fermi level. The range is the span of those atoms' line-ups. That span is between single sites of a thin, relaxed slab, and isn't the mean's error. In 173 test designs the innermost atoms alone moved the mean by at most about 0.25 eV.", "bulk_HSE06_and_r2SCAN_edges_seconds_on_16_CPUs": 48, "crystals": ["Al₂O₃ is indexed in C2/m, with a = 11.780 Å, b = 2.905 Å, c = 5.611 Å, β = 104.1°, as DFT relaxed it. It started from the Crystallography Open Database's entry 1200005, which PET-MAD relaxed first.", "CuAu is indexed in P4/mmm, with a = 2.845 Å, c = 3.533 Å, as DFT relaxed it. It started from the Crystallography Open Database's entry 9004223, which PET-MAD relaxed first."], "structure_relaxed_by_PET_MAD": {"cell_angstrom": [[0.0, 5.611, 0.0], [-8.714, 0.0, 0.0], [0.0, 0.0, 30.249]], "elements": ["O", "O", "O", "O", "O", "O", "Al", "Al", "Al", "Al", "Al", "Al", "O", "O", "O", "O", "O", "O", "Al", "Al", "Al", "Al", "Al", "Al", "O", "O", "O", "O", "O", "O", "O", "O", "O", "O", "O", "O", "Al", "Al", "Al", "Al", "Al", "Al", "O", "O", "O", "O", "O", "O", "Al", "Al", "Al", "Al", "Al", "Al", "O", "O", "O", "O", "O", "O", "Cu", "Cu", "Cu", "Cu", "Au", "Au", "Au", "Au", "Cu", "Cu", "Cu", "Cu", "Au", "Au", "Au", "Au", "Cu", "Cu", "Cu", "Cu", "Au", "Au", "Au", "Au", "Cu", "Cu", "Cu", "Cu", "Au", "Au", "Au", "Au"], "positions_angstrom": [[-5.81, 2.686, 5.5], [-2.905, 2.686, 5.5], [0.0, 2.686, 5.5], [-5.81, 0.238, 5.529], [-2.905, 0.238, 5.529], [0.0, 0.238, 5.529], [-4.357, 1.467, 5.748], [-1.452, 1.467, 5.748], [-7.262, 1.467, 5.748], [-5.81, 4.261, 6.349], [-2.905, 4.261, 6.349], [-0.0, 4.261, 6.349], [-4.357, 4.24, 7.364], [-1.453, 4.24, 7.364], [-7.262, 4.24, 7.364], [-4.357, 1.496, 7.562], [-1.453, 1.496, 7.562], [-7.262, 1.496, 7.562], [-5.81, 1.459, 8.522], [-2.905, 1.459, 8.522], [-0.0, 1.459, 8.522], [-4.357, 4.338, 9.262], [-1.452, 4.338, 9.262], [-7.262, 4.338, 9.262], [-5.81, 5.516, 9.298], [-2.905, 5.516, 9.298], [0.0, 5.516, 9.298], [-5.81, 2.982, 9.436], [-2.905, 2.982, 9.436], [0.0, 2.982, 9.436], [-4.348, 4.165, 11.2], [-1.451, 4.168, 11.203], [-7.27, 4.165, 11.2], [-4.348, 1.654, 11.321], [-1.451, 1.649, 11.319], [-7.269, 1.653, 11.32], [-5.809, 2.82, 11.368], [-2.899, 2.825, 11.372], [-0.003, 2.826, 11.372], [-4.342, 0.092, 12.094], [-1.449, 0.092, 12.104], [-7.272, 0.092, 12.094], [-5.807, 0.056, 13.05], [-2.895, 0.057, 13.095], [-0.004, 0.056, 13.096], [-5.809, 2.919, 13.258], [-2.89, 2.918, 13.285], [-0.012, 2.918, 13.286], [-4.359, 2.897, 14.254], [-1.451, 2.896, 14.3], [-7.258, 2.896, 14.256], [-5.807, 0.082, 14.861], [-2.917, 0.083, 14.93], [0.018, 0.082, 14.933], [-4.372, 1.315, 15.078], [-1.451, 1.318, 15.161], [-7.245, 1.313, 15.077], [-4.371, 4.468, 15.104], [-1.45, 4.457, 15.196], [-7.242, 4.466, 15.106], [-1.464, 7.106, 17.829], [-5.823, 7.11, 18.045], [-1.464, 4.31, 17.794], [-5.822, 4.307, 18.042], [-3.644, 5.708, 17.936], [-7.998, 5.708, 17.93], [-3.644, 8.514, 17.948], [-7.996, 8.514, 17.945], [-3.613, 7.112, 20.239], [-7.976, 7.114, 20.237], [-3.614, 4.307, 20.24], [-7.975, 4.307, 20.238], [-1.432, 5.708, 20.208], [-5.788, 5.71, 20.295], [-1.433, 8.517, 20.197], [-5.788, 8.516, 20.297], [-1.24, 7.113, 22.533], [-5.597, 7.113, 22.533], [-1.24, 4.308, 22.533], [-5.597, 4.308, 22.533], [-3.418, 5.71, 22.533], [-7.776, 5.71, 22.533], [-3.418, 8.516, 22.533], [-7.776, 8.516, 22.533], [-2.954, 7.113, 24.749], [-7.311, 7.113, 24.749], [-2.954, 4.308, 24.749], [-7.311, 4.308, 24.749], [-0.776, 5.71, 24.749], [-5.133, 5.71, 24.749], [-0.776, 8.516, 24.749], [-5.133, 8.516, 24.749]]}, "structure_relaxed_by_DFT": {"cell_angstrom": [[0.0, 5.611, 0.0], [-8.714, 0.0, 0.0], [0.0, 0.0, 30.249]], "elements": ["O", "O", "O", "O", "O", "O", "Al", "Al", "Al", "Al", "Al", "Al", "O", "O", "O", "O", "O", "O", "Al", "Al", "Al", "Al", "Al", "Al", "O", "O", "O", "O", "O", "O", "O", "O", "O", "O", "O", "O", "Al", "Al", "Al", "Al", "Al", "Al", "O", "O", "O", "O", "O", "O", "Al", "Al", "Al", "Al", "Al", "Al", "O", "O", "O", "O", "O", "O", "Cu", "Cu", "Cu", "Cu", "Au", "Au", "Au", "Au", "Cu", "Cu", "Cu", "Cu", "Au", "Au", "Au", "Au", "Cu", "Cu", "Cu", "Cu", "Au", "Au", "Au", "Au", "Cu", "Cu", "Cu", "Cu", "Au", "Au", "Au", "Au"], "positions_angstrom": [[-5.81, 2.686, 5.5], [-2.905, 2.686, 5.5], [0.0, 2.686, 5.5], [-5.81, 0.238, 5.529], [-2.905, 0.238, 5.529], [0.0, 0.238, 5.529], [-4.357, 1.467, 5.748], [-1.452, 1.467, 5.748], [-7.262, 1.467, 5.748], [-5.81, 4.261, 6.349], [-2.905, 4.261, 6.349], [-0.0, 4.261, 6.349], [-4.357, 4.24, 7.364], [-1.453, 4.24, 7.364], [-7.262, 4.24, 7.364], [-4.357, 1.496, 7.562], [-1.453, 1.496, 7.562], [-7.262, 1.496, 7.562], [-5.81, 1.459, 8.522], [-2.905, 1.459, 8.522], [-0.0, 1.459, 8.522], [-4.357, 4.338, 9.262], [-1.452, 4.338, 9.262], [-7.262, 4.338, 9.262], [-5.81, 5.516, 9.298], [-2.905, 5.516, 9.298], [0.0, 5.516, 9.298], [-5.81, 2.982, 9.436], [-2.905, 2.982, 9.436], [0.0, 2.982, 9.436], [-4.348, 4.164, 11.195], [-1.453, 4.167, 11.198], [-7.275, 4.164, 11.196], [-4.349, 1.649, 11.314], [-1.454, 1.645, 11.315], [-7.276, 1.648, 11.316], [-5.813, 2.815, 11.371], [-2.902, 2.822, 11.378], [-0.007, 2.822, 11.379], [-4.345, 0.09, 12.101], [-1.453, 0.091, 12.112], [-7.282, 0.09, 12.104], [-5.812, 0.056, 13.037], [-2.895, 0.058, 13.096], [-0.015, 0.058, 13.103], [-5.816, 2.92, 13.231], [-2.892, 2.919, 13.266], [-0.022, 2.919, 13.271], [-4.368, 2.9, 14.234], [-1.459, 2.899, 14.288], [-7.261, 2.9, 14.24], [-5.814, 0.086, 14.851], [-2.944, 0.088, 14.938], [0.028, 0.087, 14.951], [-4.383, 1.32, 15.036], [-1.462, 1.328, 15.164], [-7.244, 1.319, 15.043], [-4.383, 4.469, 15.063], [-1.462, 4.458, 15.193], [-7.244, 4.468, 15.071], [-1.552, 7.123, 17.506], [-5.913, 7.094, 17.805], [-1.552, 4.285, 17.489], [-5.913, 4.317, 17.808], [-3.71, 5.706, 17.88], [-8.113, 5.706, 17.891], [-3.733, 8.51, 17.89], [-8.092, 8.51, 17.909], [-3.758, 7.111, 20.15], [-8.127, 7.111, 20.162], [-3.758, 4.306, 20.149], [-8.127, 4.306, 20.161], [-1.569, 5.708, 19.981], [-5.921, 5.708, 20.088], [-1.568, 8.514, 19.966], [-5.92, 8.514, 20.076], [-1.115, 7.112, 22.345], [-5.472, 7.112, 22.345], [-1.115, 4.306, 22.345], [-5.472, 4.306, 22.345], [-3.294, 5.709, 22.345], [-7.651, 5.709, 22.345], [-3.294, 8.515, 22.345], [-7.651, 8.515, 22.345], [-2.829, 7.112, 24.561], [-7.186, 7.112, 24.561], [-2.829, 4.306, 24.561], [-7.186, 4.306, 24.561], [-0.65, 5.709, 24.561], [-5.008, 5.709, 24.561], [-0.65, 8.515, 24.561], [-5.008, 8.515, 24.561]]}, "run_times": ["search of a film's placings with PET-MAD (92 atoms): 39 s on 16 vCPUs (AMD EPYC).", "r²SCAN+rVV10 relaxation of a slab, 5 runs (32 to 92 atoms): 54 to 269 s each on 16 vCPUs (AMD EPYC).", "r²SCAN+rVV10 levels of a slab (92 atoms): 63 s on 16 vCPUs (AMD EPYC)."]}